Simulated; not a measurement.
{"formula": "PdTeI", "space_group": "P4_2/mmc", "property": "phonon-limited electrical resistivity", "method": {"name": "Harmonic phonons and their coupling to the electrons by linear response in PBEsol, with spin–orbit coupling, and then the Boltzmann equation, whose result our own script scales to the converged plasma energy", "program": "dft", "known_error": "In our tests on 16 heavy metals it gave 0.6 to 1.3 times the measured resistivities, and typically 0.85 times."}, "notes": ["The mesh of phonons stands for a supercell 11 Å wide. The electrons' smearing of 0.4 eV, with which the phonons were calculated, can hide a weak charge-density wave. For the sums over the Fermi surface, the phonons and their coupling were interpolated onto a much denser mesh.", "The resistivity that is given without an axis is the inverse of the conductivity's mean over directions, the mean free path is a mean too, and the plasma energy a root mean square.", "In our tests on 19 superconductors, which were without spin–orbit coupling, λ in PBEsol missed the value inferred from experiment by a factor of 1.4 on average.", "It's in PBEsol since we don't run r²SCAN's linear response with spin–orbit coupling."], "caution": "Some of these results are doubtful; see the notes after them.", "structure": {"cell": {"a": 7.873, "c": 5.675}, "sites": [["Pd", "4j", 0.2504, 0, 0], ["Te", "4l", 0.2171, 0, 0.5], ["I", "4k", 0.2418, 0.5, 0.5]], "relaxed_in": "r²SCAN+rVV10", "starting_structure": "a calculated one from the Materials Project"}, "values": {"resistivity_300K_microohm_cm": 45, "resistivity_by_axis_300K_microohm_cm": {"a": 280, "c": 17}, "resistivity_rise_300K_percent_per_K": 0.34, "resistivity_77K_microohm_cm": 9.7, "resistivity_of_8nm_wire_along_best_of_three_axes_300K_microohm_cm": 19, "current_weighted_mean_free_path_300K_nm": 5.0, "drude_lifetime_300K_fs": 7.5, "electronic_thermal_conductivity_by_wiedemann_franz_300K_W_per_m_K": 16, "plasma_energy_eV": 3.8, "plasma_energy_by_axis_eV": {"a": 1.3, "c": 6.3}, "root_mean_square_fermi_speed_1e6_m_per_s": 0.69, "states_of_both_spins_at_fermi_level_per_eV_per_atom": 0.34, "electron_phonon_coupling_lambda": 0.47, "transport_electron_phonon_coupling": 0.55, "phonon_energy_below_which_half_of_the_transport_coupling_lies_meV": 8.5, "phonon_energy_below_which_half_of_the_resistivity_at_77K_lies_meV": 8.1}, "ground_state": {"method": "r²SCAN+rVV10", "program": "dft", "energy_above_hull_meV_per_atom": 0, "magnetic_order": "none"}, "notes_on_the_results": {"notes": ["A separate calculation in r²SCAN, without spin–orbit coupling, gave 69 μΩ cm at 300 K, so either value may be well off.", "The values aren't for the structure given, but for the one to which it relaxes again in PBEsol without dispersion forces or spin–orbit coupling, where its volume is 1.5% smaller.", "In μΩ cm, the resistivity is 1207 times the transport coupling, λ_tr, over the square of the plasma energy in eV, times 0.99 for how fully 300 K excites the phonons, and times 0.99 for the rest: the current favours the states that scatter least, and the bands change within kT of the Fermi level. The rise with temperature and the value at 77 K are by Ziman's formula, which at 77 K lay 10 to 80% above the full Boltzmann equation in our tests.", "The wire is a square one along c, the best of three directions at right angles, whose walls scatter every electron diffusely. Wires in other directions may differ: in our two tests on cubic metals, they gave up to 7% more in NiAl, and about twice as much in ReO₃.", "The mean free path isn't scaled to the converged plasma energy, and its convergence with the mesh for the Fermi surface wasn't checked. With an eighth of the points on the mesh for the Fermi surface, the resistivity comes out 1% lower, and the wire's differs by 1%. The full mesh's density of states is within 3% of the converged one. The phonons' own mesh wasn't refined. At q = (0, 0, 0.5), q = (0.5, 0, 0) and q = (0.5, 0.5, 0.5) in the reciprocal axes of the cell that is given, where a distortion would double the primitive cell, the phonons are merely interpolated, so an instability there could be missed."]}, "run_times": {"this_property": ["PBEsol single point, 2 runs (12 atoms): 12 s (24 k-points) and 30 s (250 k-points) on 4 vCPUs (Intel Xeon).", "PBEsol relaxation, 2 runs (12 atoms, 5 steps): 12 s (175 k-points) and 19 s (250 k-points) on 16 vCPUs (Intel Xeon).", "PBEsol+SOC DFPT electron–phonon coupling with its ground state, Boltzmann resistivity and Eliashberg equations (12 atoms, 108 k-points, 4-point q-mesh, 2,048-point fine k- and q-mesh): 3.0 h on 60 vCPUs (Intel Xeon).", "Together these used 181 vCPU-hours."]}}